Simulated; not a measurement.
{"formula": "KCaUBr6", "space_group": "P-31c", "property": "electric field gradients and quadrupole couplings", "method": {"name": "r²SCAN+U (U = 1 eV on uranium)", "program": "dft", "known_error": "In our tests on 74 crystals, none a known magnet or with a U, 83 quadrupole couplings lay typically 10% from the measured ones, but small ones can be far off, and in four salts with nearly degenerate d orbitals Fe's Mössbauer splittings were mostly 1.6 to 3 times too large."}, "notes": ["The gradients are for atoms at rest. Vzz is the tensor's principal value of largest size. A coupling is the size of eQVzz/h, for the isotope's tabulated quadrupole moment Q (Stone, IAEA, INDC(NDS)-0833, 2021).", "Spin–orbit coupling is left out, which can move the gradients at and beside U. In our tests it moved some heavy elements' by next to nothing, and Bi's in Bi₂Se₃ by over half.", "The gradients are those of the magnetic state, whose order, uneven filling of the orbitals or slight distortion can give a site a gradient or an asymmetry that the structure's symmetry forbids. Where it makes a site's atoms differ, the largest is given. An NQR line leaves out the hyperfine field of that order, which would split it.", "The remaining notes are on the crystal's structure and ground state.", "The ground state's moments on uranium are the spins alone, without the orbital moments that spin–orbit coupling brings. The real moments on uranium, and their order, may be quite different, or they may vanish.", "In our tests on UO₂, CeO₂ and CeF₃, the gap in r²SCAN+U was about 1 to 3 eV too narrow (against the measured gaps in Chen and Kaltsoyannis, J. Phys. Chem. C 126, 11426, 2022; Lukens et al., Chemical Science, 2023; and Itoh et al., Journal of Luminescence, 2009).", "With spin–orbit coupling a gap in r²SCAN+U is usually too narrow, so it needn't be nearer the real one than the gap without.", "r²SCAN+U can choose the wrong magnetic order, or give one to a crystal that really has none."], "caution": "The crystal's structure or ground state is in some doubt; see the notes after the results.", "values": {"sites": {"K": {"Vzz_1e21_V_per_m2": 0.014, "asymmetry": 0.0, "isotope": "39K", "quadrupole_coupling_size_MHz": 0.021, "highest_NQR_line_MHz": 0.01}, "Ca": {"Vzz_1e21_V_per_m2": 0.088, "asymmetry": 0.0, "isotope": "43Ca", "quadrupole_coupling_size_MHz": 0.087, "highest_NQR_line_MHz": 0.019}, "U": {"Vzz_1e21_V_per_m2": null}, "Br": {"Vzz_1e21_V_per_m2": -7.82, "asymmetry": 0.34, "Vzz_axis": "at 84° to its shortest bond (to Ca)", "isotope": "79Br", "quadrupole_coupling_size_MHz": 58.3, "highest_NQR_line_MHz": 29.7}}}, "structure": {"cell": {"a": 7.546, "c": 14.012}, "sites": [["K", "2b", 0, 0, 0], ["Ca", "2c", "1/3", "2/3", 0.25], ["U", "2d", "2/3", "1/3", 0.25], ["Br", "12i", 0.003, 0.366, 0.1325]], "relaxed_in": "r²SCAN+U (U = 1 eV on uranium)", "starting_structure": "a calculated one from the Alexandria database"}, "ground_state": {"method": "r²SCAN+U", "program": "dft", "energy_above_hull_meV_per_atom": 18, "magnetic_order": "ferromagnetic", "kind_of_order_is_decided_in_this_method": false}, "notes_on_the_results": {"notes": ["In 10²¹ V/m², Vzz comes out as +3.02 (asymmetry 0.00) at U. That isn't given as a value, since the f shell may be partly filled, and this calculation can't be relied on for which of its orbitals are filled.", "By Löwdin's projections, Br's p orbital along the axis of Vzz holds 1.88 electrons, and the two across it 1.80 each on average. These counts move charge from anions to cations, so they compare only between sites with like neighbours, and to about 0.03 electron. In our tests an imbalance of under 0.2 electron followed the gradient poorly.", "The remaining notes are on the crystal's structure and ground state.", "The magnetic order is undecided, since the lowest states are too close to rank with confidence. The spins lie 7.5 Å or more apart and hardly couple, so they would be paramagnetic at all but the lowest temperatures.", "The electrons with a U may settle in several states, and this is the lowest that a search found in this cell."]}, "run_times": {"this_property": ["r²SCAN+U single point with electric field gradients (18 atoms, 75 k-points, spin-polarised): 14 s on 16 vCPUs (AMD EPYC).", "r²SCAN+U single point (18 atoms, 75 k-points, spin-polarised): 72 s on 16 vCPUs (Intel Xeon).", "Together these used 23 vCPU-minutes."]}}